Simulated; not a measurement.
{"formula": "Mn5FeO12", "space_group": "C2/m", "property": "magnetic ordering temperature, exchange couplings and magnons", "method": {"name": "r²SCAN+U+rVV10 (U = 1.7 eV on Mn and 2.5 eV on Fe) fit to collinear orders' energies, with a classical Monte Carlo", "program": "The DFT code and UppASD 6.0.2", "known_error": "On oxides and fluorides with a U it was mostly too low, and came within a quarter of the measured ordering temperature for 7 of 9 in our first test but only 1 of 11 in a second, where it gave 0.1 to 2 times the measured one, and it was far too high for a ferromagnetic iodide."}, "notes": ["The couplings are from the energies of collinear orders, with the relaxed crystal held. 22 runs were made, in cells of up to 36 atoms. The k-meshes have 24 to 48 points.", "The Curie–Weiss temperature is much rougher than an ordering temperature, and can have the wrong sign where couplings compete.", "A coupling's neighbours are the number of such pairs that an atom of its first site has, on average.", "With a U the couplings and magnons may still be too strong. Classical spins order too low, which can hide that in the temperature.", "An element's sites are numbered as they come in the structure.", "The remaining notes are on the crystal's structure and ground state.", "In our tests on oxides, the gap in r²SCAN with a U missed measured ones by 0.5 eV on average, and was about as often too wide as too narrow.", "r²SCAN+U+rVV10 can choose the wrong magnetic order, or give one to a crystal that really has none."], "caution": "Some of these results are doubtful; see the notes after them.", "structure": {"cell": {"a": 4.956, "b": 8.557, "c": 8.971, "beta": 79.42}, "sites": [["Mn", "2a", 0, 0, 0], ["Mn", "4g", 0, 0.3333, 0], ["Mn", "4h", 0, 0.1666, 0.5], ["Fe", "2d", 0, 0.5, 0.5], ["O", "4i", 0.1308, 0, 0.607], ["O", "4i", 0.2973, 0, 0.1075], ["O", "8j", 0.2026, 0.1667, 0.8924], ["O", "8j", 0.1306, 0.3349, 0.6073]], "relaxed_in": "r²SCAN+U+rVV10 (U = 1.7 eV on Mn and 2.5 eV on Fe)", "starting_structure": "a calculated one from the Materials Project"}, "values": {"curie_temperature_K": 77, "mean_field_temperature_K": 135, "curie_weiss_temperature_K": 122, "model_keeps_the_order": true, "magnon_bandwidth_meV": 41, "spin_wave_stiffness_meV_Å2": 25, "exchange_stiffness_pJ_per_m": 0.9, "mean_spins_with_what_they_induce_μB": {"Mn1": 3.0, "Mn2": 3.0, "Mn3": 3.0, "Fe": 2.0}, "chief_couplings": [{"pair": "Mn1–Mn2", "distance_Å": 2.86, "neighbours": 4, "J_meV": 7.11}, {"pair": "Mn1–Mn2", "distance_Å": 2.86, "neighbours": 2, "J_meV": 2.51}, {"pair": "Mn2–Mn2", "distance_Å": 2.86, "neighbours": 2, "J_meV": 7.17}, {"pair": "Mn2–Mn2", "distance_Å": 2.86, "neighbours": 1, "J_meV": 2.38}, {"pair": "Mn2–Mn2", "distance_Å": 4.94, "neighbours": 4, "J_meV": 0.38}, {"pair": "Mn3–Mn3", "distance_Å": 2.86, "neighbours": 2, "J_meV": 6.59}, {"pair": "Mn3–Mn3", "distance_Å": 2.86, "neighbours": 1, "J_meV": 1.87}, {"pair": "Mn3–Mn3", "distance_Å": 4.94, "neighbours": 4, "J_meV": 0.9}, {"pair": "Mn3–Fe", "distance_Å": 2.86, "neighbours": 1, "J_meV": 6.32}, {"pair": "Mn3–Fe", "distance_Å": 2.86, "neighbours": 2, "J_meV": 1.21}, {"pair": "Mn1–Mn3", "distance_Å": 4.71, "neighbours": 4, "J_meV": 0.2}, {"pair": "Mn2–Mn3", "distance_Å": 4.71, "neighbours": 2, "J_meV": 0.33}, {"pair": "Mn2–Mn3", "distance_Å": 4.71, "neighbours": 2, "J_meV": 0.25}, {"pair": "Mn1–Mn1", "distance_Å": 4.94, "neighbours": 4, "J_meV": 0.32}]}, "ground_state": {"method": "r²SCAN+U+rVV10", "program": "dft", "energy_above_hull_meV_per_atom": 122, "magnetic_order": "ferromagnetic"}, "notes_on_the_results": {"notes": ["They are fitted to E = −Σ J e·e over pairs of unit vectors, so a positive J favours parallel spins. There are 16 couplings, out to 4.9 Å, which take in those of longer bonds. Of the couplings, 2 are too small to tell from none, and taken as none. The fit has no separate term for 5 bonds within that reach, the shortest at 4.94 Å, so their couplings are either missing or taken in by others. The fit misses the energies by 0.09 meV per spin, where those energies span 25 meV per spin.", "All of one atom's couplings add up to: Mn1 +35.5, Mn2 +36.1, Mn3 +28.9, Fe +17.5 meV.", "In the model this order is stable against every small turn, so no spiral, canting or other order lies lower.", "In one direction its order has next to no stiffness, since its layers or chains are hardly coupled or since couplings cancel, and a lone layer or chain of such spins never quite orders. So the Monte Carlo's figure is only an estimate: the temperature at which the order spreads across the finite sample that was simulated, or across one of its layers. Whether and where the real crystal orders would depend on its anisotropy and on quantum fluctuations, which are left out.", "The magnons are from linear spin-wave theory without anisotropy. Their stiffness is the geometric mean of three principal values that run from 7.1 to 48 meV Å².", "With the same couplings, quantum spins that all had one S would have mean-field and Curie–Weiss temperatures (S + 1)/S times as large as these classical ones. But the model's moments differ in size, and if the real spins do too, no such factor holds."]}, "run_times": {"this_property": ["r²SCAN+U+rVV10 single point, 9 runs (18 atoms, 48 k-points, spin-polarised): 13 to 30 s each on 4 vCPUs (AMD EPYC), summing to 3.4 min.", "r²SCAN+U+rVV10 single point, 13 runs (36 atoms, 24 k-points, spin-polarised): 11 to 27 s each on 16 vCPUs (AMD EPYC), summing to 3.5 min.", "UppASD, classical Heisenberg Monte Carlo temperature scan with the model's ground state and spin waves (6 spins and 40 couplings per cell, supercells of some thousands of spins): 32 s on 16 vCPUs (AMD EPYC).", "Together these used 78 vCPU-minutes."]}}